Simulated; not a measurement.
{"formula": "Li2O2", "space_group": "P6_3/mmc", "property": "core-level shift in X-ray photoemission", "of": {"line": "O 1s", "reference": "IrO₂, in space group 136"}, "method": {"name": "r²SCAN without spin–orbit coupling, with a core electron taken out of one atom in a supercell of 144 atoms, and the valence electrons relaxed (ΔSCF). Our own script subtracts the reference crystal's result", "program": "VASP 6.6.1, with our DFT code and pydefect 0.10.1 for a charged supercell's images", "known_error": "In our tests on 16 lines of oxides with a gap, 11 shifts were 0.4 to 1.5 eV above the measured ones, by 1.1 on average, and the others, which were Ti's and those of the narrow-gap Bi₂O₂Se, were up to 0.8 below them."}, "notes": ["The hole leaves the supercell charged. The screening part includes a correction of +0.66 eV for its periodic images, with the electrons' permittivity of 2.5 to 3.6 that our DFT code gives in r²SCAN.", "Counted from the valence band's top, as the known error's measurements of such crystals are too, a shift tells as much of that top as of the atom's charge. Counted from the Fermi level, as most spectra are, the line would lie higher by up to that top's real distance from the conduction band. The top is r²SCAN's, whose error differs between kinds of state, so a small shift between two crystals with unlike tops may be the functional's.", "A positive shift is a higher binding energy than the reference's. The initial-state part is from the level's depth in the ground state, and the screening part is positive where the hole is screened less well than in the reference. Satellites, vibrations and surfaces are left out.", "The level's depth is from the crystal's own cell, and the screening part from two runs of the supercell with the same settings, with the hole and without. There the hole's atom is a species of its own, and the others may have softer PAW files.", "The reference was calculated at its measured structure.", "The remaining notes are on the crystal's structure and ground state.", "The gap in r²SCAN is typically 20 to 30% too narrow, by our tests."], "caution": "Some of these results are doubtful; see the notes after them.", "structure": {"cell": {"a": 3.112, "c": 7.595}, "sites": [["Li", "2a", 0, 0, 0], ["Li", "2c", "1/3", "2/3", 0.25], ["O", "4f", "1/3", "2/3", 0.6494]], "relaxed_in": "r²SCAN", "starting_structure": "a calculated one from the Materials Project"}, "values": {"binding_energy_from_the_valence_band_top_eV": 530.78, "binding_energy_shift_eV": 0.78, "initial_state_part_eV": -1.44, "screening_part_eV": 2.22, "counted_from": "the valence band's top", "reference_counted_from": "the Fermi level"}, "ground_state": {"method": "r²SCAN", "program": "our DFT code", "energy_above_hull_meV_per_atom": 0, "magnetic_order": "none"}, "notes_on_the_results": {"notes": ["In r²SCAN, whose gaps are usually too narrow, the hole pulls an empty level down to the valence band, and 0.2 electrons fall into it. That makes the energy less sure than usual. If a real hole does so too, its line has satellites, and this is the energy of its best screened part."]}, "run_times": {"this_property": ["Our DFT code, r²SCAN DFPT permittivity and Born charges with their ground state (8 atoms, 324 k-points, 324-point k-mesh for the density and further k-points of its own for the field's response): 11 s on 4 vCPUs (AMD EPYC).", "pydefect, image-charge correction: 2 s on 4 vCPUs (AMD EPYC).", "Its runs, timed or not, include those on its reference."]}}